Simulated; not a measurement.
{"formula": "BaAlF6", "space_group": "R-3m", "property": "band gap", "method": {"name": "HSE06, without phonons or spin–orbit coupling", "program": "dft", "known_error": "In our tests HSE06 and r²SCAN disagreed on which magnets are half-metals, as on Co₂MnSi and Co₂FeSi, and we have no test of one spin's gap against measurement."}, "notes": ["HSE06 exaggerates a metal's splitting of the spins, and can make a half-metal of one that really has no such gap, or no moments.", "The calculation keeps the crystal's symmetry, so it could miss a gap that needs orbitals or charges to order, or atoms to pair.", "The remaining notes are on the crystal's structure and ground state.", "Without a U, r²SCAN can turn an insulating oxide or halide with moments into a metal.", "r²SCAN can give a metal moments that are too large, or that the real one lacks, and can choose the wrong order."], "caution": "The crystal's structure or ground state is in some doubt; see the notes after the results.", "values": {"band_gap_eV": 0.0, "gap_of_one_spin_eV": 10.94, "sizes_of_the_largest_moments_within_atomic_spheres_μB": {"F": 0.16}}, "structure": {"cell": {"a": 7.244, "c": 7.151}, "sites": [["Ba", "3a", 0, 0, 0], ["Al", "3b", 0, 0, 0.5], ["F", "18h", 0.1144, 0.8856, 0.6513]], "relaxed_in": "r²SCAN", "starting_structure": "a calculated one from the Alexandria database"}, "ground_state": {"method": "r²SCAN", "program": "dft", "energy_above_hull_meV_per_atom": 81, "band_gap_eV": 0.0, "magnetic_order": "ferromagnetic", "kind_of_order_is_decided_in_this_method": false}, "notes_on_the_results": {"notes": ["The bands touch, cross or nearly do, so any gap is under 0.05 eV.", "The band edges aren't followed once the gap has closed, so how far the bands overlap or have crossed is unknown.", "It is a half-metal in HSE06: the majority spin has a gap of 10.94 eV, with the Fermi level about 1.1 eV above the gap's lower edge.", "In r²SCAN it is a half-metal too.", "The remaining notes are on the crystal's structure and ground state.", "The magnetic order is undecided, since the lowest states are too close to rank with confidence."]}, "run_times": {"this_property": ["HSE06 single point with band energies, 3 runs (8 atoms, 175 k-points, spin-polarised): from 37 s (bands at 15 k-points) to 47 s (bands at 8 k-points) on 16 vCPUs (AMD EPYC), summing to 2.1 min."]}}